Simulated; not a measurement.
{"series": "Guests in place of Pt at 0.0 and 4.6 Å in Pt(111)", "what_changes": "the guest", "about": "These values are gathered from the members' own records, and the series may have further members that aren't given here. A pair of members is compared in the methods that have both. The methods disagree on it if two put it in opposite orders, each by more than any stated margin, and it's otherwise too close to tell if one is within that margin. Signs are counted likewise. A percentage is null where the mean size is within the margin. Agreement between methods doesn't show that they're right.", "quantities": [{"quantity": "the formation energy at the inner site, in eV", "methods_and_checks": ["Plane-wave PAW DFT in VASP 6.6.1, with its usual datasets at 450 eV. rev-vdW-DF2 made the structures, from the proposals of the learned potential PET-MAD. RPBE, BEEF-vdW and r²SCAN+rVV10 are single points on those, with all lengths scaled to each one's own lattice. The face is an ideal one, in a small cell with no other defect, and energies are electronic unless they say otherwise. The outer site is that element's outermost, and the inner one the deepest that was calculated on the same sublattice, each with its depth under the face's outermost atoms. B, C, N, O, P, S, the halogens, Ga, As, In and Sb are counted from their hydrides less H2, H from H2, Mn from its free atom, and the rest from their solids. Our check against measurements, mostly quoted ones, had only lone atoms in pure metals, with no halogen and only two on a lattice site. It added the interstitials' zero-point energies. For the deepest H's energy against the enthalpy of solution in the bulk, in 14 cases (H), rev-vdW-DF2 was off by a mean 0.11 eV (24% of their mean size), and by 21% in the changes between them, which met our mark. The first figure is 42% in RPBE, 52% in BEEF-vdW and 23% in r²SCAN+rVV10. For the face's state against the deepest, beside the enthalpy of segregation, in 15 cases (C, S, Si and H), rev-vdW-DF2 was off by a mean 0.29 eV (23% of their mean size), and by 56% in the changes between them, which missed our mark. The first figure is 25% in RPBE, 25% in BEEF-vdW and 30% in r²SCAN+rVV10. Those on a lattice site were off by 0.70 eV (50%) and 0.75 eV (79%), against measurements that we had marked beforehand as weak."], "members": [{"member": "H", "note": "At 0.0 Å the guest lies 2.0 Å off the site, at the side of the vacancy, whose own cost these energies include. At 4.6 Å the guest lies 1.3 Å off the site, at the side of the vacancy, whose own cost these energies include."}, {"member": "B", "note": "At 0.0 Å the guest lies 1.8 Å off the site, beside or over the vacancy, rather than in it. At 4.6 Å the guest lies 1.8 Å off the site, beside or over the vacancy, rather than in it.", "rev-vdW-DF2": -0.9, "RPBE": -1.0, "BEEF-vdW": -0.9}, {"member": "N", "note": "At 0.0 Å the guest lies 2.2 Å off the site, beside or over the vacancy, rather than in it. At 4.6 Å the guest lies 1.2 Å off the site, beside or over the vacancy, rather than in it. The state at 0.0 Å isn't the lowest that was found. A structure with one of the film's atoms moved by over 1.5 Å lies 0.64 eV lower, in rev-vdW-DF2 on the structures' mesh, and such structures weren't sought for themselves. The state at 2.3 Å isn't the lowest that was found. A structure with the guest over 2.4 Å from the site lies 1.49 eV lower, in rev-vdW-DF2 on the structures' mesh, and such structures weren't sought for themselves.", "rev-vdW-DF2": 3.31, "RPBE": 3.44, "BEEF-vdW": 3.29, "r²SCAN+rVV10": 3.34}, {"member": "O", "note": "At 0.0 Å the guest lies 2.1 Å off the site, beside or over the vacancy, rather than in it. At 4.6 Å the guest lies 1.3 Å off the site, beside or over the vacancy, rather than in it. The state at 0.0 Å isn't the lowest that was found. A structure with the guest over 2.4 Å from the site lies 0.12 eV lower, in rev-vdW-DF2 on the structures' mesh, and such structures weren't sought for themselves. The state at 2.3 Å isn't the lowest that was found. A structure with the guest over 2.4 Å from the site lies 1.33 eV lower, in rev-vdW-DF2 on the structures' mesh, and such structures weren't sought for themselves.", "rev-vdW-DF2": 3.47, "RPBE": 3.6, "BEEF-vdW": 3.45, "r²SCAN+rVV10": 3.35}, {"member": "F", "note": "At 0.0 Å the guest lies 2.3 Å off the site, beside or over the vacancy, rather than in it.", "rev-vdW-DF2": 2.96, "RPBE": 3.25, "BEEF-vdW": 2.9, "r²SCAN+rVV10": 2.86}, {"member": "Mg", "rev-vdW-DF2": -2.49, "RPBE": -2.47, "BEEF-vdW": -2.46, "r²SCAN+rVV10": -2.68}, {"member": "Al", "rev-vdW-DF2": -2.85, "RPBE": -2.85, "BEEF-vdW": -2.79, "r²SCAN+rVV10": -3.06}, {"member": "Si", "rev-vdW-DF2": -1.33, "RPBE": -1.34, "r²SCAN+rVV10": -1.44}, {"member": "P", "note": "At 0.0 Å the guest lies 0.8 Å off the site, beside or over the vacancy, rather than in it.", "RPBE": -0.04}, {"member": "S", "note": "At 0.0 Å the guest lies 2.0 Å off the site, beside or over the vacancy, rather than in it. The state at 0.0 Å isn't the lowest that was found. A structure with the guest over 2.4 Å from the site lies 0.67 eV lower, in rev-vdW-DF2 on the structures' mesh, and such structures weren't sought for themselves.", "rev-vdW-DF2": 0.8}, {"member": "Cl", "rev-vdW-DF2": 3.27, "RPBE": 3.82, "BEEF-vdW": 3.38, "r²SCAN+rVV10": 3.48}, {"member": "Sc", "rev-vdW-DF2": -4.28, "RPBE": -4.1, "BEEF-vdW": -4.2, "r²SCAN+rVV10": -4.55}, {"member": "Ti", "rev-vdW-DF2": -4.0, "RPBE": -3.9, "BEEF-vdW": -3.82, "r²SCAN+rVV10": -4.29}, {"member": "Ni", "note": "The state at 2.3 Å is 0.03 eV lower with spin in rev-vdW-DF2, with a moment of 2.2 μB. Every method's energy includes that gain, and the structure wasn't relaxed with it. The state at 4.6 Å is 0.02 eV lower with spin in rev-vdW-DF2, with a moment of 2.3 μB. Every method's energy includes that gain, and the structure wasn't relaxed with it.", "r²SCAN+rVV10": -0.2}, {"member": "Cu"}, {"member": "Ga", "rev-vdW-DF2": -3.16, "RPBE": -2.87, "BEEF-vdW": -3.05, "r²SCAN+rVV10": -3.46}, {"member": "Ge"}, {"member": "As", "rev-vdW-DF2": -0.9}, {"member": "Br", "rev-vdW-DF2": 2.84, "RPBE": 3.47, "BEEF-vdW": 3.0, "r²SCAN+rVV10": 3.26}, {"member": "Zr", "rev-vdW-DF2": -4.39, "RPBE": -4.28, "BEEF-vdW": -4.32, "r²SCAN+rVV10": -4.67}, {"member": "Nb", "rev-vdW-DF2": -3.4, "RPBE": -3.33, "BEEF-vdW": -3.27, "r²SCAN+rVV10": -3.64}, {"member": "Mo", "rev-vdW-DF2": -1.83, "RPBE": -1.76, "BEEF-vdW": -1.67, "r²SCAN+rVV10": -1.9}, {"member": "Ru", "rev-vdW-DF2": 0.0, "RPBE": 0.01, "BEEF-vdW": 0.05, "r²SCAN+rVV10": 0.0}, {"member": "Rh", "rev-vdW-DF2": -0.05, "RPBE": -0.06, "BEEF-vdW": -0.04, "r²SCAN+rVV10": -0.07}, {"member": "Ag", "r²SCAN+rVV10": 0.04}, {"member": "In", "rev-vdW-DF2": -3.43, "RPBE": -3.0, "BEEF-vdW": -3.42, "r²SCAN+rVV10": -3.72}, {"member": "Sn", "rev-vdW-DF2": -1.27, "RPBE": -1.24, "BEEF-vdW": -1.37, "r²SCAN+rVV10": -1.5}, {"member": "Sb", "rev-vdW-DF2": -2.08, "RPBE": -1.64, "BEEF-vdW": -2.12, "r²SCAN+rVV10": -2.14}, {"member": "I", "note": "At 0.0 Å the guest lies 2.3 Å off the site, beside or over the vacancy, rather than in it.", "rev-vdW-DF2": 1.96, "RPBE": 2.59, "BEEF-vdW": 2.03, "r²SCAN+rVV10": 2.38}, {"member": "Hf", "rev-vdW-DF2": -4.62, "RPBE": -4.5, "BEEF-vdW": -4.53, "r²SCAN+rVV10": -4.92}, {"member": "Ta", "rev-vdW-DF2": -3.63, "RPBE": -3.57, "BEEF-vdW": -3.52, "r²SCAN+rVV10": -3.85}, {"member": "W", "note": "The state at 4.6 Å may be a magnet, as its test with spin gave no usable energy.", "rev-vdW-DF2": -1.92, "RPBE": -1.86, "BEEF-vdW": -1.76, "r²SCAN+rVV10": -1.95}, {"member": "Ir", "rev-vdW-DF2": 0.2}]}, {"quantity": "the energy at the outer site over that at the inner, in eV", "methods_and_checks": ["Plane-wave PAW DFT in VASP 6.6.1, with its usual datasets at 450 eV. rev-vdW-DF2 made the structures, from the proposals of the learned potential PET-MAD. RPBE, BEEF-vdW and r²SCAN+rVV10 are single points on those, with all lengths scaled to each one's own lattice. The face is an ideal one, in a small cell with no other defect, and energies are electronic unless they say otherwise. The outer site is that element's outermost, and the inner one the deepest that was calculated on the same sublattice, each with its depth under the face's outermost atoms. B, C, N, O, P, S, the halogens, Ga, As, In and Sb are counted from their hydrides less H2, H from H2, Mn from its free atom, and the rest from their solids. Our check against measurements, mostly quoted ones, had only lone atoms in pure metals, with no halogen and only two on a lattice site. It added the interstitials' zero-point energies. For the deepest H's energy against the enthalpy of solution in the bulk, in 14 cases (H), rev-vdW-DF2 was off by a mean 0.11 eV (24% of their mean size), and by 21% in the changes between them, which met our mark. The first figure is 42% in RPBE, 52% in BEEF-vdW and 23% in r²SCAN+rVV10. For the face's state against the deepest, beside the enthalpy of segregation, in 15 cases (C, S, Si and H), rev-vdW-DF2 was off by a mean 0.29 eV (23% of their mean size), and by 56% in the changes between them, which missed our mark. The first figure is 25% in RPBE, 25% in BEEF-vdW and 30% in r²SCAN+rVV10. Those on a lattice site were off by 0.70 eV (50%) and 0.75 eV (79%), against measurements that we had marked beforehand as weak."], "members": [{"member": "H", "note": "At 0.0 Å the guest lies 2.0 Å off the site, at the side of the vacancy, whose own cost these energies include. At 4.6 Å the guest lies 1.3 Å off the site, at the side of the vacancy, whose own cost these energies include.", "RPBE": -0.06, "r²SCAN+rVV10": -0.06}, {"member": "B", "note": "At 0.0 Å the guest lies 1.8 Å off the site, beside or over the vacancy, rather than in it. At 4.6 Å the guest lies 1.8 Å off the site, beside or over the vacancy, rather than in it.", "RPBE": 0.03, "r²SCAN+rVV10": 0.02}, {"member": "N", "note": "At 0.0 Å the guest lies 2.2 Å off the site, beside or over the vacancy, rather than in it. At 4.6 Å the guest lies 1.2 Å off the site, beside or over the vacancy, rather than in it. The state at 0.0 Å isn't the lowest that was found. A structure with one of the film's atoms moved by over 1.5 Å lies 0.64 eV lower, in rev-vdW-DF2 on the structures' mesh, and such structures weren't sought for themselves. The state at 2.3 Å isn't the lowest that was found. A structure with the guest over 2.4 Å from the site lies 1.49 eV lower, in rev-vdW-DF2 on the structures' mesh, and such structures weren't sought for themselves.", "RPBE": -0.95}, {"member": "O", "note": "At 0.0 Å the guest lies 2.1 Å off the site, beside or over the vacancy, rather than in it. At 4.6 Å the guest lies 1.3 Å off the site, beside or over the vacancy, rather than in it. The state at 0.0 Å isn't the lowest that was found. A structure with the guest over 2.4 Å from the site lies 0.12 eV lower, in rev-vdW-DF2 on the structures' mesh, and such structures weren't sought for themselves. The state at 2.3 Å isn't the lowest that was found. A structure with the guest over 2.4 Å from the site lies 1.33 eV lower, in rev-vdW-DF2 on the structures' mesh, and such structures weren't sought for themselves.", "rev-vdW-DF2": -1.38, "RPBE": -1.39, "BEEF-vdW": -1.38, "r²SCAN+rVV10": -1.2}, {"member": "F", "note": "At 0.0 Å the guest lies 2.3 Å off the site, beside or over the vacancy, rather than in it.", "rev-vdW-DF2": -1.46, "RPBE": -1.66, "BEEF-vdW": -1.52, "r²SCAN+rVV10": -1.46}, {"member": "Mg", "rev-vdW-DF2": 0.08, "RPBE": 0.28, "BEEF-vdW": 0.2, "r²SCAN+rVV10": 0.2}, {"member": "Al", "rev-vdW-DF2": 0.3, "r²SCAN+rVV10": 0.4}, {"member": "Si", "rev-vdW-DF2": -0.2, "RPBE": -0.08}, {"member": "P", "note": "At 0.0 Å the guest lies 0.8 Å off the site, beside or over the vacancy, rather than in it.", "rev-vdW-DF2": -0.64, "RPBE": -0.54, "BEEF-vdW": -0.56, "r²SCAN+rVV10": -0.69}, {"member": "S", "note": "At 0.0 Å the guest lies 2.0 Å off the site, beside or over the vacancy, rather than in it. The state at 0.0 Å isn't the lowest that was found. A structure with the guest over 2.4 Å from the site lies 0.67 eV lower, in rev-vdW-DF2 on the structures' mesh, and such structures weren't sought for themselves.", "rev-vdW-DF2": -1.31, "RPBE": -1.4, "BEEF-vdW": -1.34, "r²SCAN+rVV10": -1.48}, {"member": "Sc", "rev-vdW-DF2": 0.34, "RPBE": 0.44, "BEEF-vdW": 0.43, "r²SCAN+rVV10": 0.38}, {"member": "Ti", "rev-vdW-DF2": 0.88, "RPBE": 0.95, "BEEF-vdW": 0.89, "r²SCAN+rVV10": 0.97}, {"member": "Ni", "note": "The state at 2.3 Å is 0.03 eV lower with spin in rev-vdW-DF2, with a moment of 2.2 μB. Every method's energy includes that gain, and the structure wasn't relaxed with it. The state at 4.6 Å is 0.02 eV lower with spin in rev-vdW-DF2, with a moment of 2.3 μB. Every method's energy includes that gain, and the structure wasn't relaxed with it."}, {"member": "Cu", "rev-vdW-DF2": 0.32, "RPBE": 0.37, "BEEF-vdW": 0.3, "r²SCAN+rVV10": 0.47}, {"member": "Ga", "rev-vdW-DF2": -0.15, "RPBE": -0.01, "BEEF-vdW": -0.07, "r²SCAN+rVV10": -0.01}, {"member": "Ge", "rev-vdW-DF2": -0.57, "RPBE": -0.42}, {"member": "As", "RPBE": -0.69, "BEEF-vdW": -0.69, "r²SCAN+rVV10": -0.89}, {"member": "Zr", "rev-vdW-DF2": 0.5, "RPBE": 0.62, "BEEF-vdW": 0.64}, {"member": "Nb", "rev-vdW-DF2": 0.95, "RPBE": 1.02, "BEEF-vdW": 1.01, "r²SCAN+rVV10": 1.0}, {"member": "Mo", "rev-vdW-DF2": 1.0, "RPBE": 1.04, "BEEF-vdW": 1.02, "r²SCAN+rVV10": 1.05}, {"member": "Ru", "rev-vdW-DF2": 0.67, "RPBE": 0.69, "BEEF-vdW": 0.65, "r²SCAN+rVV10": 0.72}, {"member": "Rh", "rev-vdW-DF2": 0.38, "RPBE": 0.38, "BEEF-vdW": 0.35, "r²SCAN+rVV10": 0.43}, {"member": "Ag", "rev-vdW-DF2": -0.39, "RPBE": -0.4, "BEEF-vdW": -0.4, "r²SCAN+rVV10": -0.34}, {"member": "In", "rev-vdW-DF2": -0.74, "RPBE": -0.59, "BEEF-vdW": -0.56, "r²SCAN+rVV10": -0.64}, {"member": "Sn", "rev-vdW-DF2": -0.89, "RPBE": -0.7, "r²SCAN+rVV10": -0.8}, {"member": "Sb", "rev-vdW-DF2": -1.19, "RPBE": -1.0, "BEEF-vdW": -0.95, "r²SCAN+rVV10": -1.17}, {"member": "I", "note": "At 0.0 Å the guest lies 2.3 Å off the site, beside or over the vacancy, rather than in it.", "rev-vdW-DF2": -2.93, "RPBE": -3.03, "BEEF-vdW": -2.88, "r²SCAN+rVV10": -3.42}, {"member": "Hf", "rev-vdW-DF2": 0.66, "RPBE": 0.76, "BEEF-vdW": 0.78, "r²SCAN+rVV10": 0.74}, {"member": "Ta", "rev-vdW-DF2": 1.01, "RPBE": 1.08, "BEEF-vdW": 1.09, "r²SCAN+rVV10": 1.07}, {"member": "W", "note": "The state at 4.6 Å may be a magnet, as its test with spin gave no usable energy.", "rev-vdW-DF2": 1.08, "RPBE": 1.13, "BEEF-vdW": 1.12, "r²SCAN+rVV10": 1.14}, {"member": "Ir", "rev-vdW-DF2": 0.42, "RPBE": 0.43, "BEEF-vdW": 0.42, "r²SCAN+rVV10": 0.44}]}]}